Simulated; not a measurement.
{"formula": "NaAuCl6", "space_group": "C2/m", "property": "Mössbauer parameters", "of": {"nucleus": "197Au"}, "method": {"name": "r²SCAN+rVV10", "program": "dft", "known_error": "Those of linear gold(I) were 11 to 38% too small, and those of square-planar gold(III) up to 1.9 mm/s off, most of all where the measured one is near zero."}, "notes": ["Spin–orbit coupling is left out, which can move the gradients at and beside Au. In our tests it moved some heavy elements' by next to nothing, and Bi's in Bi₂Se₃ by over half.", "The remaining notes are on the crystal's structure and ground state.", "In our tests on compounds of Rh, Ir, Pd, Pt or Au with oxygen or a halogen, the gap in r²SCAN+rVV10 was typically 30 to 50% narrower than HSE06's, which may itself be too wide."], "structure": {"cell": {"a": 6.671, "b": 9.9, "c": 7.446, "beta": 111.08}, "sites": [["Na", "2a", 0, 0, 0], ["Au", "2c", 0, 0, 0.5], ["Cl", "4i", 0.4669, 0, 0.1205], ["Cl", "8j", 0.0373, 0.1651, 0.2969]], "relaxed_in": "r²SCAN+rVV10", "starting_structure": "a calculated one from the Alexandria database"}, "values": {"sites": {"Au": {"isomer_shift_mm_per_s": null, "quadrupole_splitting_mm_per_s": 0.24, "Vzz_1e21_V_per_m2": 2.22, "asymmetry": 0.32, "Vzz_axis": "at 86° to its shortest bond (to Cl)"}}}, "ground_state": {"method": "r²SCAN+rVV10", "program": "dft", "energy_above_hull_meV_per_atom": 68, "magnetic_order": "none"}, "notes_on_the_results": {"notes": ["The parameters are for atoms at rest. Velocities are for the γ ray of 77.3 keV. The splitting has the sign of eQVzz, for the ground level's tabulated quadrupole moment Q of +547 mb (Stone, IAEA, INDC(NDS)-0833, 2021).", "At Au the isomer shift comes out as +0.66 mm/s.", "By Löwdin's projections in the DFT code, Au's d orbitals hold 9.23 electrons, and dxy + dx²−y² − (dxz + dyz)/2 − dz² is −0.59, with z along the axis of Vzz. These counts move charge from anions to cations, so they compare only between sites with like neighbours, and to about 0.03 electron. A positive imbalance makes Vzz more positive, but uneven p orbitals, which aren't counted, often outweigh it.", "The isomer shift is against a source in Pt, from the density at the nucleus by a straight line that is fitted to the measured shifts of 12 sites. It misses those by nearly a fifth of their range, so the shift isn't given as a value."]}, "run_times": {"this_property": ["r²SCAN+rVV10 single point with electric field gradients (8 atoms, 180 k-points): 11 s on 4 vCPUs (Intel Xeon).", "r²SCAN+rVV10 single point (8 atoms, 180 k-points): 40 s on 4 vCPUs (Intel Xeon).", "Together these used 3.4 vCPU-minutes."]}}